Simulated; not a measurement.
{"formula": "Ba2HfSe2S2", "space_group": "I4/mmm", "property": "point defect", "of": {"defect": "S on Se's site"}, "method": {"name": "r²SCAN+rVV10 supercell at one k-point, searched from several starting structures in PBEsol, corrected for its size, and set against HSE06's band edges", "program": "VASP 6.6.1, with our DFT code for the band edges and the permittivity, and pydefect 0.10.1 for the correction"}, "notes": ["Charges from +2 to −2 were calculated, in a supercell of 56 atoms whose images lie 9.9 Å apart. There, at one mean-value k-point, away from Γ, VASP relaxed 16 defect structures with PBEsol, and then, with r²SCAN+rVV10, the best at each charge that the defect held. A relaxation stops, often at its first step in the second functional, once it is predicted to gain under 4 meV more in the first or 8 meV in the second, and that gain is counted. One that runs out of steps may have up to 50 meV left. The size correction (after Kumagai and Oba) uses a static permittivity of 17 to 30 by axis.", "The remaining notes are on the crystal's structure and ground state.", "With spin–orbit coupling a gap in r²SCAN+rVV10 is usually too narrow, so it needn't be nearer the real one than the gap without."], "caution": "Some of these results are doubtful; see the notes after them.", "structure": {"cell": {"a": 4.939, "c": 16.352}, "sites": [["Ba", "4e", 0, 0, 0.3611], ["Hf", "2a", 0, 0, 0], ["Se", "4e", 0, 0, 0.1644], ["S", "4c", 0, 0.5, 0]], "relaxed_in": "r²SCAN+rVV10", "starting_structure": "a calculated one from the Alexandria database"}, "values": {"host_band_gap_eV": 1.41, "stable_charges": [0], "further_charges_may_be_stable": true, "transition_levels": [], "formation_energy_with_fermi_level_at_valence_band_top_eV": {"0": -0.06, "-1": 1.97}, "formation_energy_with_fermi_level_in_mid_gap_eV": -0.06, "growth_for_these_energies": {"favours_the_defect": "most", "chemical_potentials_from_elements_at_0_K_eV": {"S": -0.25, "Se": -0.1}, "in_equilibrium_with": ["solid BaHfS₃ from the Materials Project", "solid Ba₄HfS₆ (structure by analogy)"]}, "opposite_growth": {"chemical_potentials_from_elements_at_0_K_eV": {"S": -0.58, "Se": -0.1}, "in_equilibrium_with": ["solid Ba₄HfSe₆ from our own calculations", "solid BaHfSe₃ from our own calculations"], "adds_to_formation_energy_eV": 0.33}}, "ground_state": {"method": "r²SCAN+rVV10", "program": "our DFT code", "energy_above_hull_meV_per_atom": 0, "magnetic_order": "none"}, "notes_on_the_results": {"notes": ["Aligned by the mean electrostatic potential, HSE06's valence-band top lies 0.30 eV below r²SCAN+rVV10's, and its conduction-band bottom 0.11 eV above r²SCAN+rVV10's, whose gap is 0.99 eV with the supercell's settings. These values leave out spin–orbit coupling, which narrows the ground state's gap by 0.11 eV. Unless it is said below, a deep level stays put while those edges move, so its depth changes by that edge's shift.", "At a charge of 0, it has 1 Hf at 2.51 Å and 5 Ba at 3.22 to 3.53 Å, where Se had 1 Hf at 2.69 Å and 5 Ba at 3.22 to 3.52 Å. At a charge of +1 the defect has the localised hole. 42% of its orbital is on one Se, with 20% on one S and 9% on another Se, up to 7.0 Å away. The first Se's bond to Hf, of 2.75 Å, lengthens by 0.08 Å, and its 5 bonds to Ba, of 3.24 to 3.50 Å, change by between −0.04 and +0.14 Å.", "These further numbers aren't settled. The distortion that traps the hole costs 0.43 eV, so that its light would peak at 0.86 eV.", "At a charge of +1 no opposite charge draws the hole, and the perfect crystal may trap one about as deeply, as it did in about half of our other such cases. So that charge's energy and levels aren't settled. Whether a charge more positive than 0 is stable isn't known, since that turns on an energy that this method can't give.", "These numbers aren't settled, and are only for information. With the Fermi level at the valence-band top, the formation energy came out at −0.17 eV at a charge of +1. A localised carrier's energy is from an orbital of the distorted cell without it, and moves with its band edge from r²SCAN to HSE06. Counted from the valence-band top, the runs put the level (+1/0) at 0.11 eV.", "With the Fermi level at the valence-band top, the formation energy is 4.12 eV at a charge of −2. By these runs that charge is never stable, and in a larger cell the defect may not keep it.", "When neutral it costs about nothing, so it mixes freely with the host.", "At a charge of −1, where it isn't stable, the last carriers may be the band's own, which only so small a cell holds near the defect. An electron that might trap itself beside it wasn't sought. Only the nearest neighbours are listed, so longer bonds may be left out.", "The remaining notes are on the crystal's structure and ground state.", "At its size, the gap in r²SCAN+rVV10 is typically 20 to 40% too narrow, by our tests, and can be under half the real one."], "on_the_method": {"known_error": "This sort of defect wasn't checked systematically, but donors' levels deeper than 0.1 eV were 0.4 eV from measured ones on average, and anion vacancies' 0.6 eV; formation energies were 0.5 eV off for Schottky and Frenkel pairs, nearly all in halides, and a like calculation of neutral oxygen vacancies was 0.8 eV off."}}, "run_times": {"this_property": ["Our DFT code, r²SCAN single point, 2 runs (7 atoms): 9 s (75 k-points) and 11 s (243 k-points) on 4 vCPUs (AMD EPYC).", "Our DFT code, r²SCAN single point with band energies, 2 runs (7 atoms, 147 k-points): 10 s (bands at 7 k-points) and 16 s (bands at 65 k-points) on 4 vCPUs (AMD EPYC).", "Our DFT code, HSE06 single point with band energies (7 atoms, 72 k-points, bands at 1 k-point): 33 s on 16 vCPUs (AMD EPYC).", "Our DFT code, r²SCAN single point with band energies (7 atoms, 147 k-points, bands at 4 k-points): 15 s on 4 vCPUs (Intel Xeon).", "Our DFT code, r²SCAN DFPT Γ-point phonons, permittivity and Born charges with their ground state (7 atoms, 147 k-points, further k-points of its own for the field's response): 24 s on 16 vCPUs (AMD EPYC).", "pydefect, finite-size charge corrections, 20 runs: 2 to 5 s each on 4 vCPUs, summing to 47 s.", "Its runs, timed or not, include those on the perfect crystal, and any on an element, but not those behind its hull of competing phases."]}}